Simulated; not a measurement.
{"formula": "NaCu2MnBr6", "space_group": "C2/c", "property": "orbital make-up of the electronic states", "method": {"name": "r²SCAN+U+rVV10 (U = 1.7 eV on Mn), with Löwdin's projections of the states", "program": "our DFT code", "known_error": "In our tests on eleven compounds of Cr to Ni, VASP's U, which acts on other orbitals than our DFT code's, gave the d states 1 to 9 points more of the valence edge, in one made the lowest empty state another band's, and moved the d states' centre up by up to 0.4 eV and the anion's p down by up to 0.6 in the five where those were compared, while another choice of orbitals often changes a share by 10 to 60% of itself."}, "notes": ["Our DFT code projects the states on free atoms' orbitals, made orthogonal by Löwdin's method, and our own script averages over energy, so counts and shares are approximate.", "A shell's centre is the mean energy of the middle 80% of its filled states, over all its element's atoms, and its marks are the means around their 10% and 90% points. Its count includes its share of the bonds, so a formally empty shell has one too.", "Energies are from the Fermi level, and states are counted down to −12 eV, or −17 for Br 4p. A shell may have gaps between its marks, so its centre is a mean and needn't be a level. Weight in a distant band can pull a mark far out, and the centre too.", "The U lowers the filled states of the shell that it acts on and raises the empty ones, so these figures depend on its size.", "Densities of states are of both spins, and are converged to about 5%, except beside narrow peaks and in dips. Those at the Fermi level are averaged over about 0.1 eV, so beside a steep edge they take in its tail.", "The rest of the states lies in shells that aren't named, such as most elements' outer s, or in no orbital, as between the atoms. Most metals' empty p shells aren't projected on, so their neighbours' counts and shares take in part of that weight.", "These states are calculated without spin–orbit coupling, which would split Br 4p.", "The remaining notes are on the crystal's structure and ground state.", "r²SCAN binds monovalent Cu in halides too weakly against divalent Cu and the metal, by 0.3 to 0.5 eV for each Cu atom in our tests against measurement. So it makes the real CuCl, CuBr and CuI unstable, and halides with less Cu too stable.", "r²SCAN+U+rVV10 can choose the wrong magnetic order, or give one to a crystal that really has none."], "caution": "The crystal's structure or ground state is in some doubt; see the notes after the results.", "structure": {"cell": {"a": 12.531, "b": 12.147, "c": 6.839, "beta": 100.05}, "sites": [["Na", "4e", 0, 0.0852, 0.25], ["Cu", "8f", 0.1746, 0.4151, 0.2936], ["Mn", "4e", 0, 0.74, 0.25], ["Br", "8f", 0.1203, 0.2556, 0.0998], ["Br", "8f", 0.1263, 0.0976, 0.6414], ["Br", "8f", 0.1309, 0.4136, 0.6238]], "relaxed_in": "r²SCAN+U+rVV10 (U = 1.7 eV on Mn)", "starting_structure": "a calculated one from the Alexandria database"}, "values": {"filled_shells": {"Cu 3d": {"electrons_per_atom": 9.6, "centre_eV": -1.42, "lower_mark_eV": -3.3, "upper_mark_eV": -0.4}, "Mn 3d": {"electrons_per_atom": 5.2, "centre_eV": -3.97, "lower_mark_eV": -4.9, "upper_mark_eV": -1.9}, "Br 4p": {"electrons_per_atom": 5.6, "centre_eV": -2.78, "lower_mark_eV": -4.6, "upper_mark_eV": -0.8}}, "states_at_the_fermi_level_per_eV_per_atom": 0.53, "mean_states_per_eV_per_atom_in_ranges_from_the_fermi_level": {"−1.5 to 0 eV": 1.3, "−0.3 to 0 eV": 0.71, "0 to 0.3 eV": 0.33, "0 to 1.5 eV": 0.066}, "shares_at_the_fermi_level_percent": {"Cu 3d": 53, "Br 4p": 42, "Mn 3d": 3, "the rest": 2}, "states_at_the_fermi_level_per_eV_per_atom_of_its_element": {"Cu 3d": 1.41, "Mn 3d": 0.17, "Br 4p": 0.38}}, "ground_state": {"method": "r²SCAN+U+rVV10", "program": "our DFT code", "energy_above_hull_meV_per_atom": 52, "magnetic_order": "ferrimagnetic"}, "notes_on_the_results": {"notes": ["Within 1.5 eV of the Fermi level the density of states, per eV and atom and averaged over about 0.1 eV, is highest (1.78) at −1.15 eV. It stays above half of that from −1.58 to −0.28 eV, which reaches beyond those 1.5 eV. Within 1.5 eV of the Fermi level it is lowest (0.000) at the upper end of that range.", "The remaining notes are on the crystal's structure and ground state.", "The electrons with a U may settle in several states, and this is the lowest that a search found in this cell.", "The crystal comes out as a metal with its U, which suits insulators: a U favours moments, and an order of charges or orbitals that would open a gap can be missed."]}, "run_times": {"this_property": ["Our DFT code, r²SCAN+U+rVV10 single point with density of states (20 atoms, 96 k-points, 640-point k-mesh for the density of states, spin-polarised): 5.4 min on 16 vCPUs (Intel Xeon)."]}}